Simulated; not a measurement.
{"title": "A matched pair for the selective deposition of Mo: MoCl₅, with butanal as the inhibitor, on W(110) and on Si₃N₄", "precursor": "MoCl₅ [molybdenum pentachloride]", "inhibitor": "butanal", "co-reactant": "H₂ [hydrogen]", "series": ["Selective deposition: each precursor, after butanal, on two surfaces. The first is bare W(110), and the second is amorphous Si₃N₄ with 4.3 NH₂ and 4.3 NH per nm²", "Selective deposition: MoCl₅ [molybdenum pentachloride], after each inhibitor, on two surfaces. The first is bare W(110), and the second is amorphous Si₃N₄ with 4.3 NH₂ and 4.3 NH per nm²"], "method": "Plane-wave PAW DFT, on periodic slabs. Learned potentials quenched any glass and proposed the poses and paths, and r²SCAN+rVV10 refined the lowest, so it gives the structures, bond lengths and charges. The other functionals' energies are single points on those structures, with hybrids only where the slab has a gap. A lower pose or path may exist, and only a few sorts of first reaction were searched. On a layer those were up to three sorts at what is left of the surface, and one attack on the inhibitor.", "known_errors": "Such calculations failed our test of whether they predict a measured selectivity. A kinetic rule, which we fixed beforehand, turned their energies into a call of growth on one surface, on the other, or with no selectivity. It was right for 22 of 50 published cases (44%), where always saying “no selectivity” is right for 25. Of the 25 selective cases it got 6 and had 3 backwards, and it called 9 of the other 25 selective. Where all the functionals agreed it was right for 19 of 38. On 24 further cases it got 11, as does that same guess. This tests the slabs, the energies and that rule together, and says nothing of any one energy's accuracy. The simpler comparisons of rates that are given here weren't tested themselves, and neither they nor the methods' agreement should be read as a forecast of whether or where a film grows. Each surface is one small, ideal patch, which is taken to stay as it is. A rate is that of the most reactive site that was found, however scarce, so a face with few such sites can seem as reactive as one with many. Steps, grain boundaries, dirt, later reactions, the precursor's decomposition in the gas and the growth of nuclei are left out, so a ratio of first steps' rates isn't a film's selectivity. This method's transition states missed our check against measurements: r²SCAN+rVV10 put 18 of 19, mostly of small molecules on silicon and metals, lower against the gas than experiments do, and was off by 0.38 eV on average (76% of their mean size, or 3.7 decades in a rate at 250 °C), and rev-vdW-DF2 by 0.30 eV (59%). A second check judged r²SCAN+rVV10's mean errors by pass marks that we fixed beforehand. Its measurements are mostly of small molecules, and its desorptions mostly of weakly bound ones, near 200 K. The 55 free-energy barriers to desorption from metals were 22% off, mostly too high, which passes, but is no better than guessing one value for all (rev-vdW-DF2 was 30% off, mostly too low, and misses). Without Au and Ag r²SCAN+rVV10's error is 32%, which would miss. The 31 on bare oxides and graphite were 18% off, which passes (rev-vdW-DF2 was 29% off, and misses). The 20 prefactors of desorption were 1.5 decades off, mostly too high, which only just passes, but is no better than guessing one value for all. The 16 free-energy barriers to a first reaction on metals were 26% off, mostly too low, which misses (rev-vdW-DF2 was 26% off, mostly too low, and misses). The 14 free-energy barriers to a layer's decomposition on metals were 51% off, mostly too high, which misses, and is no better than guessing one value for all (rev-vdW-DF2 was 50% off, and misses). The worst was four times too high, in a perfect layer that left its fragments no free site, and 3 more layers gave no value. The 10 chances that a precursor reacts at a collision were 4.2 decades off, too high in 8, which misses, and is no better than guessing one value for all (rev-vdW-DF2 was 4.0 decades off, too high in 8, and misses). About half of those references are our estimates from the dose that saturates a face, whereas the calculation is for its best site. The 12 chances that H₂ or CH₄ reacts at a collision with a metal were 1.6 decades off, too high in 12, which passes (rev-vdW-DF2 was 1.0 decades off, too high in 10, and passes). The 43 full layers' densities were 27% off, which misses. On metals the outcome was right for 42 of 43 molecules that react on heating, and 18 of 27 that leave whole, which misses. Another 5 of its slowest cases hadn't ended. No rate was checked for a precursor of Mo, Ru or Hf, on a native oxide, or for any precursor on a layer. The Si₃N₄ slab isn't in its lowest form. The values here count from the slab as it was prepared, unless they say otherwise.", "definitions": "Energies are electronic ones, in eV, with no zero-point term. A binding energy, a top and a reaction energy count from the surface and the molecule apart, and are negative where they lie lower. A reaction's top is its highest saddle, or what stands in for one, and its products may lie higher still. Its barrier is that top above the whole molecule's bound state, as it's given. No barrier was searched between that state and the gas or a path's start, so the desorption barrier is taken as the binding's size. A reaction's values are those of the site where its path was followed, and its product may lie lower at another. A table of the fastest reaction's rates takes each method's own fastest at each temperature. But on a layer each reaction's way in from the gas was followed too, and gives the top where it's the harder step. A layer's loss counts from the intact layer, with any co-reactant apart. It's that of one of the better-held molecules, so a weaker one may go sooner, and the last ones later. A method that has no value for it is given r²SCAN+rVV10's in the fates. Those and the uptakes are a freshly dosed layer's, before any co-reactant. A star marks what is bound to the surface, and ·H a molecule or ligand that has taken up a hydrogen.", "rates": {"about": "Rates are by transition-state theory, from each named method's energies on r²SCAN+rVV10's structures, with a value for each temperature. The spread is the range of the methods' logarithms. rev-vdW-DF2 and optB88-vdW are close kin, so their agreement shows little. Gases are ideal, with their translation, rigid rotation, symmetry number and spin. Calculated vibrations are r²SCAN+rVV10's harmonic ones, of the whole molecule and of the surface's light atoms that it engages. A small imaginary one counts as real, and any under 50 cm⁻¹ is raised to that. Vibrations from the clean face are r²SCAN+rVV10's harmonic ones for the same sort of state without the inhibitor, so they leave out any entropy that crowding takes. Estimated vibrations come from a rule of ours, which turns a gas's rigid motions into soft vibrations and is fitted to calculated ones, so their prefactors are only typical ones. On 919 calculated states, most of them outside that fit, it misses the free energy's thermal part by 12% on average (about 13-fold in a rate at 280 °C), and by far more with bulky ligands, so it's shifted to match a like calculated state where there is one. Every site is taken to cover 0.2 nm², to match the calculated one, to ignore its neighbours and to trap each molecule that strikes it while it's empty. Desorption follows from that by detailed balance. “At once” marks a constant over kT/h, about 10¹³ s⁻¹, where this theory fails and no spread is given. A reaction's rate is how fast an unreacted site is converted for good, if that were its only reaction. A product can fall back until its by-product leaves, or until a further step uses it up, which is assumed to take a second. Only the time that a site spends unreacted is counted, so a rate can exceed that step's. A layer's group that leaves as a molecule counts as lost only once it's in the gas. An H atom that splits off an arriving molecule on a metal is assumed not to return. The rate includes the wait for a molecule, so it can't exceed the collisions, and methods that all reach that limit may still differ on the barrier. Tunnelling, other conformers and a weakly bound molecule's free gliding are left out, so the spread isn't the whole error. These are single steps on an ideal face, and not rates of growth.", "celsius": [250, 400, 550], "pressures_Pa": {"inhibitor": 100, "co-reactant": 100}}, "surfaces": {"W(110)": {"is": "bare W(110)", "work_function_eV": {"r²SCAN+rVV10": 4.99}}, "Si₃N₄": {"is": "amorphous Si₃N₄ with 4.3 NH₂ and 4.3 NH per nm²", "note": "This is one patch of 1.2 nm² of one glass, whose sites differ from each other and from other patches'. Its top has tetrahedra that share an edge, which may be unusually reactive.", "slab's_band_edges_from_the_vacuum_eV": {"r²SCAN+rVV10": {"highest_filled": -4.53, "lowest_empty": -0.76}, "HSE06-D3(BJ)": {"highest_filled": -5.15, "lowest_empty": -0.75}}}}, "precursor_on_the_clean_surfaces": {"W(110)": {"cell": "1.13 nm², 64 atoms before the gas, 3×3 k-points and 510 eV", "doubts": ["Some of these results are doubtful; see the notes after them."], "whole_molecule": {"held_by": "4 bonds between its Mo and the face's W and 6 bonds between its Cl and the face's W", "shortest_distances_Å": {"its Mo to the face's W": 2.74, "its Cl to the face's W": 2.42}, "its_most_stretched_bond": "Mo–Cl, by 18%", "bader_charge_of_the_bound_molecule_e": -1.73, "binding_energy_eV": {"r²SCAN+rVV10": -6.79, "rev-vdW-DF2": -6.19, "optB88-vdW": -6.05, "spread": "0.74 eV (11%)"}, "vibrations": "calculated", "desorption": {"log10_prefactor_per_second_at_400_C": 18.0, "log10_rate_constant_per_second": {"r²SCAN+rVV10": [-46.1, -31.8, -22.7], "rev-vdW-DF2": [-40.3, -27.3, -19.1], "optB88-vdW": [-39.0, -26.3, -18.2], "spread": [7.1, 5.5, 4.5]}}}, "fastest_reaction_by_r²SCAN+rVV10_at_400_C": {"equation": "MoCl₅ → MoCl₄* + Cl*", "doubts": ["Some of these results are doubtful; see the notes after them."], "sort": "scission of its Mo–Cl bond", "lengths_at_its_top_Å": {"Mo–Cl, parting": 2.69}, "bader_charge_of_the_gas's_atoms_at_its_end_e": -1.92, "vibrations": "calculated", "log10_prefactor_per_second_at_400_C": 12.5, "notes_on_the_results": {"doubts": ["By r²SCAN+rVV10 at 400 °C its product mostly falls back, so its rate rests on the assumed further step, and would be higher if that is quicker, as when its parts move apart on the metal or one of them desorbs."]}}, "notes_on_the_results": {"doubts": ["The search for poses also met a reacted state (MoCl₅ → MoCl₃* + Cl* + Cl*) at about -7.4 eV in r²SCAN+rVV10, below the bound molecule and every product on the surface that is given. No path to it is given, so the molecule may be held more firmly than these values and rates suggest."]}}, "Si₃N₄": {"cell": "1.16 nm², 105 atoms before the gas, 1×1 k-points and 510 eV", "doubts": ["Some of these results are doubtful; see the notes after them."], "whole_molecule": {"held_by": "1 bond between its Mo and the face's N and 2 hydrogen bonds between its Cl and the face's H", "shortest_distances_Å": {"its Mo to the face's N": 1.88, "its Cl to the face's H": 2.08}, "its_most_stretched_bond": "Mo–Cl, by 10%", "bader_charge_of_the_bound_molecule_e": -0.68, "binding_energy_eV": {"r²SCAN+rVV10": -2.49, "rev-vdW-DF2": -2.27, "optB88-vdW": -2.47, "HSE06-D3(BJ)": -2.83, "spread": "0.56 eV (22%)"}, "vibrations": "calculated", "desorption": {"log10_prefactor_per_second_at_400_C": 18.3, "log10_rate_constant_per_second": {"r²SCAN+rVV10": [-4.3, 0.8, 3.9], "rev-vdW-DF2": [2.4, 5.2], "optB88-vdW": [-4.1, 0.9, 4.1], "HSE06-D3(BJ)": [-7.5, -1.8]}}}, "fastest_reaction_by_r²SCAN+rVV10_at_400_C": {"equation": "N–H* + MoCl₅ → N–MoCl₄* + HCl", "sort": "exchange of its Cl with the face's N–H", "lengths_at_its_top_Å": {"N–H, parting": 3.25, "Mo–Cl, parting": 3.53, "Mo–N, forming": 1.92}, "vibrations": "calculated", "log10_prefactor_per_second_at_400_C": 12.4, "notes_on_the_results": {"doubts": ["At its path's end the HCl has given its proton to another atom, so its desorption energy includes its forming again."]}}, "other_reactions": [{"equation": "MoCl₅ → MoCl₅*, with new covalent bonds", "notes_on_the_results": {"doubts": ["At 400 °C its product mostly falls back."]}}], "notes_on_the_results": {"doubts": ["One of the face's protons moved to, or well towards, another atom under the bound molecule. The binding includes that, and no barrier to it was searched for."]}}}, "inhibitor_on_the_clean_surfaces": {"W(110)": {"cell": "1.13 nm², 64 atoms before the gas, 3×3 k-points and 540 eV", "whole_molecule": {"held_by": "2 bonds between its O and the face's W and 4 bonds between its C and the face's W", "shortest_distances_Å": {"its O to the face's W": 2.07, "its C to the face's W": 2.24}, "its_most_stretched_bond": "C–O, by 20%", "bader_charge_of_the_bound_molecule_e": -1.05, "binding_energy_eV": {"r²SCAN+rVV10": -2.76, "rev-vdW-DF2": -2.35, "optB88-vdW": -2.26, "spread": "0.50 eV (18%)"}, "vibrations": "calculated", "desorption": {"log10_prefactor_per_second_at_400_C": 18.5, "log10_rate_constant_per_second": {"r²SCAN+rVV10": [-7.7, -1.8], "rev-vdW-DF2": [-3.8, 1.2, 4.3], "optB88-vdW": [-2.9, 4.9]}}}, "fastest_reaction_by_r²SCAN+rVV10_at_400_C": {"equation": "butanal → C₄H₇O* + H*, by C–H scission", "doubts": ["Some of these results are doubtful; see the notes after them."], "sort": "scission of one of its C–H bonds", "lengths_at_its_top_Å": {"C–H, parting": 1.56}, "bader_charge_of_the_gas's_atoms_at_its_end_e": -1.64, "vibrations": "calculated", "log10_prefactor_per_second_at_400_C": 13.3, "notes_on_the_results": {"doubts": ["By r²SCAN+rVV10 at 400 °C its H could return within a second, so its rate holds only if that H is carried off.", "Its reaction energy is that of a lower form of the product, to which no way was calculated."]}}}, "Si₃N₄": {"cell": "1.16 nm², 105 atoms before the gas, 1×1 k-points and 540 eV", "whole_molecule": {"held_by": "1 hydrogen bond between its O and the face's H", "shortest_distances_Å": {"its O to the face's H": 2.05}, "bader_charge_of_the_bound_molecule_e": -0.04, "binding_energy_eV": {"r²SCAN+rVV10": -0.71, "rev-vdW-DF2": -0.63, "optB88-vdW": -0.8, "HSE06-D3(BJ)": -0.74, "ωB97M-V": -0.75, "spread": "0.17 eV (24%)"}, "vibrations": "calculated", "desorption": {"log10_prefactor_per_second_at_400_C": 16.7, "log10_rate_constant_per_second": {"r²SCAN+rVV10": [11.2, 12.5, 13.2], "rev-vdW-DF2": [12.0, 13.1, "at once"], "optB88-vdW": [10.4, 11.8, 12.7], "HSE06-D3(BJ)": [11.0, 12.3, 13.0], "ωB97M-V": [10.9, 12.2, 13.0], "spread": [null]}}}, "fastest_reaction_by_r²SCAN+rVV10_at_400_C": {"equation": "butanal → C₄H₈O*, with new covalent bonds", "doubts": ["Some of these results are doubtful; see the notes after them."], "sort": "a reaction in which the face's Si–N bond parts", "lengths_at_its_top_Å": {"Si–N, parting": 1.89, "O–Si, forming": 2.53, "C–N, forming": 1.55}, "bader_charge_of_the_gas's_atoms_at_its_end_e": -0.49, "vibrations": "calculated", "log10_prefactor_per_second_at_400_C": 11.1, "notes_on_the_results": {"doubts": ["By r²SCAN+rVV10 at 400 °C its product mostly falls back, so its rate rests on the assumed further step, and would be higher if that is quicker."]}}, "other_reactions": [{"equation": "N–H* + butanal → N–(butanal·H)* (one of its paths)", "doubts": ["Some of these results are doubtful; see the notes after them."], "notes_on_the_results": {"doubts": ["At 400 °C its product mostly falls back.", "A neighbouring proton served, and at the path's end its group hasn't got the reacting group's own in return.", "Its reaction energy is that of a lower form of the product, to which no way was calculated."]}}, {"equation": "N–H* + butanal → N–(butanal·H)* (one of its paths)", "doubts": ["Some of these results are doubtful; see the notes after them."], "notes_on_the_results": {"doubts": ["At 400 °C its product mostly falls back.", "Its reaction energy is that of a lower form of the product, to which no way was calculated."]}}, {"equation": "NH₂* + butanal → N=C₄H₈* + H₂O"}]}}, "inhibitor_layers": {"W(110)": {"form": "a layer of C₄H₇O from butanal, held by O–W and C–W bonds (butanal → C₄H₇O* + ½ H₂)", "height_Å": 5.2, "bonds_to_the_face": {"C–W": {"mean_Å": 2.38}, "O–W": {"mean_Å": 2.09}}, "share_of_the_face_hidden_from_above": 0.92, "widest_opening_from_above_Å": 1.2, "widest_opening_with_one_missing_Å": 2.7, "energy_of_adding_the_first_eV": {"r²SCAN+rVV10": -2.32, "rev-vdW-DF2": -2.05, "optB88-vdW": -1.98, "spread": "0.34 eV (15%)"}, "loss_by_H₂": {"equation": "C₄H₇O* + H₂ → butanal + H*", "doubts": ["Some of these results are doubtful; see the notes after them."], "reaction_energy_with_the_by_product_in_the_gas_eV": {"r²SCAN+rVV10": 1.38, "rev-vdW-DF2": 1.34, "optB88-vdW": 1.43, "spread": "0.09 eV (7%)"}, "the_same_with_the_product_settled_to_a_lower_form_which_the_rates_do_not_use_eV": {"r²SCAN+rVV10": 1.15, "rev-vdW-DF2": 1.12, "optB88-vdW": 1.2, "spread": "0.08 eV (7%)"}, "vibrations": "calculated", "log10_rate_per_molecule_per_second": {"r²SCAN+rVV10": [-7.3, -4.6, -3.0], "rev-vdW-DF2": [-7.4, -4.8, -3.1], "optB88-vdW": [-7.3, -4.8, -3.1], "spread": [0.1, 0.2, 0.1]}, "notes_on_the_results": {"doubts": ["Its saddle is very loose, or another motion's.", "The layer is crowded, in that its weakest molecule gains 0.4 eV less than a lone one in r²SCAN+rVV10. Any one molecule's loss can relieve that, so a fast loss may only thin the layer."]}}}, "Si₃N₄": {"doubts": ["Some of these results are doubtful; see the notes after them."], "height_Å": 5.4, "bonds_to_the_face": {"C–N": {"mean_Å": 1.43}, "O–Si": {"mean_Å": 1.67}}, "face's_protons_left_in_the_cell": {"N–H": 15}, "energy_of_adding_the_first_eV": {"r²SCAN+rVV10": -1.64, "rev-vdW-DF2": -1.47, "optB88-vdW": -1.55, "HSE06-D3(BJ)": -1.67, "ωB97M-V": -1.63, "spread": "0.20 eV (12%)"}, "notes_on_the_results": {"doubts": ["By r²SCAN+rVV10 this form wouldn't be taken up in 100 s at 100 Pa and then stay for a second, between 100 and 300 °C, so the layer may not form.", "The layer that we call full hides 18% of the face, not counting the face's own groups, and has an opening 9.6 Å wide. One more molecule can be added, and only our criterion on its energy stops the layer there."]}}}, "precursor_on_a_full_layer": {"Si₃N₄": "It wasn't calculated, since this layer isn't shown to stay at any of these temperatures, by any of the methods."}, "precursor_on_a_layer_with_one_molecule_missing": {"W(110)": {"cell": "1.48 nm², with 144 atoms in the slab and its layer, 2×2 k-points and a cutoff of 540 eV", "doubts": ["Some of these results are doubtful; see the notes after them."], "not_searched": ["No further reaction was searched, since in the learned potential the precursor reacts freely with the face itself."], "whole_molecule": {"held_by": "bonding of its Mo to the face's W and bonding of its Cl to the face's W", "shortest_distances_Å": {"its Cl to the face's W": 2.43, "its Mo to the face's W": 2.6}, "height_of_its_Mo_above_the_undisturbed_layer's_highest_heavy_atom_Å": -2.4, "bader_charge_of_the_bound_molecule_e": -1.64, "binding_energy_eV": {"r²SCAN+rVV10": -4.65, "rev-vdW-DF2": -4.05, "optB88-vdW": -3.97, "spread": "0.68 eV (15%)"}, "vibrations": "estimated", "desorption": {"log10_prefactor_per_second_at_400_C": 18.7, "log10_rate_constant_per_second": {"r²SCAN+rVV10": [-25.4, -15.6, -9.3], "rev-vdW-DF2": [-19.6, -11.1, -5.7], "optB88-vdW": [-18.8, -10.4, -5.1], "spread": [6.6, 5.2, 4.2]}}}, "fastest_reaction_by_r²SCAN+rVV10_at_400_C": {"equation": "MoCl₅ → MoCl₄* + Cl*", "doubts": ["Some of these results are doubtful; see the notes after them."], "sort": "scission of its Mo–Cl bond", "lengths_at_its_top_Å": {"Mo–Cl, parting": 3.23}, "reaction_energy_eV": {"r²SCAN+rVV10": -3.86, "rev-vdW-DF2": -3.22, "optB88-vdW": -3.14, "spread": "0.72 eV (19%)"}, "vibrations": "from the clean face and estimated", "log10_prefactor_per_second_at_400_C": 13.2, "notes_on_the_results": {"doubts": ["By r²SCAN+rVV10 at 400 °C its product mostly falls back, so its rate rests on the assumed further step, and would be higher if that is quicker, as when its parts move apart on the metal or one of them desorbs.", "The search moved inhibitors by up to 2.2 Å across the face, and the energies include that. No barrier to those moves was calculated, so the layer may block more than this shows.", "Other bonds changed too, or an inhibitor was pushed up, and the energies include that."]}}, "other_reactions": [{"equation": "MoCl₅ → its products* (Mo–Cl parted)", "doubts": ["Some of these results are doubtful; see the notes after them."], "r²SCAN+rVV10": {"reaction_energy_eV": -2.6}, "notes_on_the_results": {"doubts": ["No barrier was found.", "At 400 °C its product mostly falls back.", "That nothing hinders its way from the gas is the learned potential's finding alone."]}}], "notes_on_the_results": {"doubts": ["The search moved inhibitors by up to 2.4 Å across the face, and the energies include that. No barrier to those moves was calculated, so the layer may block more than this shows."]}}, "Si₃N₄": "It wasn't calculated, since this layer isn't shown to stay at any of these temperatures, by any of the methods."}, "run_times": {"about": "Measured hours of all the calculations that this pair draws on, most of which other records share. A card is a GPU.", "programs": ["dft", "dft", "PET-MAD-S 1.6.0", "simple-dftd3 1.7"], "r²SCAN+rVV10": {"core_hours": 1116.72, "card_hours": 0.47}, "rev-vdW-DF2": {"core_hours": 162.13}, "optB88-vdW": {"core_hours": 131.02}, "HSE06-D3(BJ)": {"core_hours": 0.92, "card_hours": 0.16}, "ωB97M-V": {"core_hours": 11.57, "card_hours": 0.16}, "searches, and other runs": {"core_hours": 392.83, "card_hours": 0.24}}}